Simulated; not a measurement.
{"formula": "RhPt9Zn2", "space_group": "P4/mmm", "property": "altermagnetism and spin splitting", "method": {"name": "r²SCAN", "program": "dft", "known_error": "Its classing of a given order agreed with a second analysis for all 137 antiferromagnets in our tests, so it is as sure as the calculated order and structure."}, "notes": ["The values leave out spin–orbit coupling.", "The remaining notes are on the crystal's structure and ground state.", "The magnetic orders were compared without spin–orbit coupling, which is strong on Rh, and can change which is lowest.", "r²SCAN can give a metal moments that are too large, or that the real one lacks, and can choose the wrong order."], "caution": "The crystal's structure or ground state is in some doubt; see the notes after the results.", "structure": {"cell": {"a": 3.909, "c": 11.656}, "sites": [["Rh", "1a", 0, 0, 0], ["Pt", "1c", 0.5, 0.5, 0], ["Pt", "2e", 0, 0.5, 0.5], ["Pt", "2h", 0.5, 0.5, 0.3344], ["Pt", "4i", 0, 0.5, 0.168], ["Zn", "2g", 0, 0, 0.3352]], "relaxed_in": "r²SCAN", "starting_structure": "a calculated one from the Alexandria database"}, "values": {"is_altermagnet": false, "largest_spin_moment_within_a_sphere_μB": 0.94}, "ground_state": {"method": "r²SCAN", "program": "dft", "energy_above_hull_meV_per_atom": 0, "magnetic_order": "antiferromagnetic", "kind_of_order_is_decided_in_this_method": false}, "notes_on_the_results": {"notes": ["In the calculated order, spins are parallel out to 11.06 Å, and opposed in all of the Rh–Rh pairs at 11.66 Å and in none at 11.73 Å. The real crystal's pattern can be another.", "It isn't an altermagnet, since a translation takes one spin's atoms to the other's, which makes the two spins' bands the same at every k-point. None of the orders that were searched is one.", "The remaining notes are on the crystal's structure and ground state.", "The magnetic order is undecided, since the lowest states are too close to rank with confidence."]}}